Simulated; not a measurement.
{"formula": "AgCoF3", "space_group": "P-1", "property": "refractive index and optical absorption", "method": {"name": "r²SCAN+U by independent particles, moved to HSE06's gap, without excitons, local fields, phonons or spin–orbit coupling", "program": "dft", "known_error": "We have no test on magnets, and in our tests on 54 other crystals with direct gaps over 1.2 eV, it missed the refractive index measured below the gap by 3% on average."}, "notes": ["In a magnet one shift for all transitions is crude, and those within an ion's own shell, which colour many such crystals, are missing.", "The onsets share the error of HSE06's gap. In our tests on 44 magnetic insulators of 3d metals, HSE06 missed the measured gap, mostly an edge of absorption, by 0.7 eV on average, and was usually too wide.", "The remaining notes are on the crystal's structure and ground state.", "The crystal's structure is within 0.1 Å of space group R-3.", "In our tests on five chlorides and bromides, the gap in r²SCAN with a U was up to 1.5 eV too narrow. We have tested no fluoride, whose gap may be several eV too narrow.", "r²SCAN+U can choose the wrong magnetic order, or give one to a crystal that really has none.", "With a U, an order of the d orbitals can distort a crystal far more than it really does."], "caution": "The crystal's structure or ground state is in some doubt; see the notes after the results.", "structure": {"cell": {"a": 5.379, "b": 5.397, "c": 6.305, "alpha": 65.3, "beta": 65.14, "gamma": 60.15}, "sites": [["Ag", "2i", 0.1412, 0.1459, 0.0667], ["Co", "2i", 0.338, 0.337, 0.4862], ["F", "2i", 0.0608, 0.6977, 0.2939], ["F", "2i", 0.3084, 0.5432, 0.7109], ["F", "2i", 0.4595, 0.0609, 0.2875]], "relaxed_in": "r²SCAN+U (U = 2.3 eV on Co)", "starting_structure": "a calculated one from the Alexandria database"}, "values": {"refractive_index_at_long_wavelengths": 1.63, "electronic_permittivity": 2.67, "refractive_index_at_589_nm": 1.66, "birefringence_at_long_wavelengths": 0.005, "birefringence_at_589_nm": 0.005, "abbe_number": 35, "onset_of_direct_absorption_at_1_per_μm_eV": 3.88, "onset_above_band_gap_eV": 1.08, "onset_of_direct_absorption_at_10_per_μm_eV": 5.32, "direct_absorption_at_589_nm_per_μm": 0, "efficiency_of_an_ideal_solar_cell_0.5_μm_thick_by_direct_absorption_percent": 0.7}, "ground_state": {"method": "r²SCAN+U", "program": "dft", "energy_above_hull_meV_per_atom": 40, "magnetic_order": "ferromagnetic", "kind_of_order_is_decided_in_this_method": false}, "notes_on_the_results": {"notes": ["Every transition is moved up by 1.05 eV, which makes the least direct gap 3.01 eV, as in HSE06. The band gap in HSE06 is 2.79 eV, and without a phonon or the flip of a spin nothing is absorbed between the two.", "The transition across r²SCAN+U's least direct gap, at Γ, is weak: its Kane energy 2|p|²/m is 0.02 eV, as a mean over polarisations. That is summed over the 3 transitions within about 0.03 eV of the lowest. No transition at that point up to 3.0 eV higher has a mean Kane energy of 1 eV.", "Direct absorption that is under 1 per μm, but can still matter in a thick piece, begins at the least direct gap of 3.01 eV.", "Some polarisation reaches 1 per μm at 3.82 eV, and at 3.95 eV all of them do, a spread of 0.13 eV. The first polarisation lies at 57° from a and the last at 30° from a, 87° apart.", "Up to 10 eV, the mean ε₂, smoothed by 0.1 eV, has a peak of 0.73 at 5.5 eV.", "Sunlight (AM1.5G) offers 3.2 mA/cm² above the band gap of 2.79 eV, of which a film 500 nm thick on a mirror, with no reflection at its front, absorbs 0.3 by direct transitions. With only the radiative loss of a perfect absorber with that gap, a film's efficiency would be 0.7%.", "The remaining notes are on the crystal's structure and ground state.", "The crystal's relaxation began in space group R-3 with 10 atoms in the primitive cell, and didn't keep that symmetry.", "The crystal lies 40 meV per atom above another structure of this formula, one from our own calculations in space group C2/c.", "The magnetic order is undecided, since the lowest states are too close to rank with confidence.", "The gap depends on the order: in r²SCAN+U and on the same k-points, another state, with opposed spins and no net moment, has a gap that is 0.12 eV wider."]}, "run_times": {"this_property": ["HSE06 single point with band energies (10 atoms, 60 k-points, bands at 7 k-points, spin-polarised): 59 s on 16 vCPUs (AMD EPYC).", "r²SCAN+U single point with independent-particle optics (10 atoms, 294 k-points, 101 bands, k·p interpolation between the k-points, spin-polarised): 1.8 min on 16 vCPUs (AMD EPYC).", "r²SCAN+U single point with independent-particle optics (10 atoms, 294 k-points, 1 k-point for the optics, 25 empty bands, spin-polarised): 2.0 min on 16 vCPUs (AMD EPYC).", "Together these used 77 vCPU-minutes."]}}